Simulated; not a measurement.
{"material": "amorphous SiO₂/largely crystalline HfO₂ with an oxide layer of 50% In and 50% Sc", "family": "dipole layers between amorphous silica and largely crystalline hafnia", "design": {"dopant": "In", "codopant": "Sc", "share": 50}, "added_cations_1e14_per_cm2": {"In": 3.63, "Sc": 3.63}, "method": "Learned potentials made this structure. NEP89 quenched the two films, and PET-MAD relaxed them, and then, with every mass set to 25 u, melted the middle of the stack at 5000 K, held it at 3200 K for 4.5 ps, cooled it to 1400 K in 9 ps and then to 100 K, and relaxed it. r²SCAN at 500 eV (PAW, Γ point, dipole correction) then relaxed it for up to 12 steps, towards 0.12 eV/Å. Atoms tagged 0 stayed where the potentials put them, and those tagged 2 moved as one body. The undoped stacks' and crystalline oxides' values were calculated beforehand in the DFT code, with the same PAW files. A threshold shift is the vacuum step of a blank, which is the same stack with a layer of HfO₂, less this stack's.", "check_against_measurements": "This method missed its check: for six elements, differences between mean shifts were 0.32 V off, where 0.25 was allowed and predicting no change gives 0.44. That supports a large change's direction, and not its size. The other quantities are unchecked. No measured shift was compared for In. Measured with Sc alone, in other stacks: −0.05 V for a whole film of its oxide, with fixed charge taken out (Adachi et al., ECS Transactions 11(4), 157, 2007).", "limits": "There is no silicon channel, gate metal or fixed charge, and the layer was put at the interface by hand. The potentials have no explicit long-range electrostatics. PET-MAD's energies favour large dipoles more than r²SCAN's do, so it probably exaggerates differences between layers. The slab's free faces can set its gap. The melt's height is fixed by an assumed volume for each oxide, which the added thickness mostly repeats.", "note": "This is one small glass. Its step scatters from glass to glass by 0.6 to 1.2 V, depending on the layer, so only the mean of many is a prediction. A state's shares are as the DFT code divides it among the atoms, and another division would give other shares.", "zero_of_the_shifts": "The blank only adds HfO₂ to HfO₂, which should shift nothing, yet its vacuum step lies 0.26 ± 0.05 V from that of the stack with no layer, for an unknown cause. So the zero of these shifts is unsure by about that much, and those from the blank were mostly more negative than the measured ones. This layer's mean shift is negative from the blank and positive from the stack with no layer, so the calculation doesn't show which way it moves a threshold.", "threshold_shift_of_all_cells_V": {"mean": -0.08, "standard_error": 0.066, "cells": 127, "mean_from_the_stack_with_no_layer": 0.192}, "r2SCAN": {"vacuum_step_hafnia_less_silica_eV": -2.18, "slab_gap_eV": 3.36, "highest_filled_state_shares": {"O": 0.95, "Si": 0.03, "Hf": 0.0, "Sc": 0.0, "In": 0.02}, "lowest_empty_state_shares": {"O": 0.52, "Si": 0.03, "Hf": 0.04, "Sc": 0.04, "In": 0.37}, "threshold_shift_V": 0.587, "largest_force_left_eV_per_angstrom": 0.278, "dopants": {"In": {"effective_coordination_number": 4.76, "oxygen_bond_angstrom": 2.154, "share_of_its_oxygens_on_Si": 0.59, "share_of_its_oxygens_on_Hf": 0.35}, "Sc": {"effective_coordination_number": 4.59, "oxygen_bond_angstrom": 2.039, "share_of_its_oxygens_on_Si": 0.5, "share_of_its_oxygens_on_Hf": 0.5}}, "Si_O_Si_bridges": 41, "oxygens_on_one_Si": 14, "O_O_bonds": 0}, "structure_from_the_learned_potentials": {"cell_angstrom": [10.5, 10.5, 29.0], "elements": "O O O Si O O Si O O Si Si Si O O Si Si O Si O Si O Si Si Si O O Si O Si O O O Si Si O O Si O O Si O O Si O O O O O O O O O O Si O Si Si O O Si O O O O O O O O Si O O O O O O O Hf Hf Hf Hf Hf Hf O Hf O Hf O O O O Hf O Hf O O O Hf O O Hf O O O O O O Hf Hf O O O O Hf Hf O O O O O O O O O O Hf O O O O O Hf Hf Hf Hf O Hf O Hf O O O O O Hf Sc O O O In O O Sc O In O O Sc O O In O In Sc O", "tags": "10010000100000111011110111110010001010000100001011110011000110000111010121122221211111121222112222112211111121212121211121222121221122221212122111111111111111111111", "positions_angstrom": [[9.334, 9.99, 13.495], [1.394, 6.51, 7.497], [8.62, 4.161, 5.239], [9.818, 7.606, 11.07], [8.257, 10.079, 8.779], [5.277, 7.773, 5.711], [3.845, 8.242, 6.279], [9.301, 0.424, 6.678], [5.112, 7.852, 10.541], [4.896, 7.31, 8.99], [1.675, 0.043, 8.865], [8.517, 4.153, 8.367], [9.757, 8.275, 7.411], [2.667, 0.768, 7.828], [8.185, 10.184, 10.4], [5.979, 1.644, 10.897], [8.448, 3.869, 12.001], [6.628, 7.547, 6.565], [4.469, 5.815, 9.61], [9.731, 0.844, 12.716], [4.466, 1.737, 10.191], [7.84, 5.024, 15.726], [4.367, 3.67, 6.282], [2.271, 1.161, 11.826], [9.175, 0.738, 11.189], [9.074, 6.322, 11.739], [7.984, 5.21, 11.228], [2.39, 2.783, 11.723], [2.022, 5.938, 6.114], [6.277, 7.185, 8.132], [8.649, 8.709, 10.896], [3.202, 4.806, 6.148], [3.911, 0.792, 6.817], [8.727, 9.536, 7.329], [6.559, 2.574, 9.622], [3.847, 7.892, 7.883], [9.568, 9.249, 14.909], [3.892, 2.138, 5.859], [4.679, 3.568, 7.871], [0.535, 7.675, 8.217], [0.061, 2.708, 6.408], [9.094, 2.047, 13.637], [7.195, 4.681, 5.91], [7.486, 8.92, 6.497], [1.434, 8.998, 8.461], [0.747, 5.16, 5.397], [6.882, 6.177, 16.43], [3.81, 9.864, 6.036], [10.488, 7.172, 9.658], [6.685, 0.165, 10.822], [4.719, 4.553, 18.016], [0.859, 0.954, 12.758], [7.202, 4.192, 7.448], [10.064, 4.243, 6.059], [6.456, 5.673, 11.498], [1.078, 7.444, 13.486], [5.148, 2.332, 8.8], [7.341, 6.294, 5.848], [0.371, 0.977, 8.664], [4.965, 6.255, 11.135], [2.047, 0.307, 10.428], [2.702, 7.331, 5.525], [9.688, 4.899, 7.51], [8.979, 2.593, 8.484], [5.714, 4.137, 5.432], [0.503, 8.053, 12.078], [3.999, 5.932, 12.378], [8.265, 5.021, 9.666], [9.943, 1.676, 7.532], [2.578, 7.861, 13.861], [5.21, 1.019, 7.813], [3.449, 0.486, 12.676], [9.962, 0.866, 23.761], [3.182, 7.242, 19.419], [5.119, 8.512, 15.043], [1.213, 3.259, 21.745], [2.965, 4.677, 22.226], [1.212, 2.014, 23.333], [8.218, 7.259, 23.336], [2.81, 5.673, 18.176], [6.465, 4.678, 22.225], [8.36, 2.811, 19.682], [9.879, 9.335, 19.75], [9.945, 5.342, 18.184], [9.37, 5.166, 16.278], [3.034, 0.772, 17.637], [6.334, 4.482, 20.154], [8.224, 8.508, 21.753], [0.936, 1.705, 17.6], [1.214, 5.787, 21.945], [9.965, 9.923, 22.239], [1.216, 8.508, 21.752], [1.263, 2.963, 19.551], [10.027, 4.308, 20.05], [9.968, 8.555, 23.715], [2.964, 8.557, 23.709], [8.214, 2.012, 23.331], [2.962, 3.309, 23.701], [3.028, 2.481, 16.47], [4.845, 3.139, 15.988], [9.963, 3.308, 23.706], [4.713, 0.538, 21.942], [1.45, 9.808, 18.166], [8.571, 6.639, 18.926], [6.429, 9.741, 20.126], [8.067, 5.019, 14.122], [4.621, 8.611, 19.643], [1.385, 8.447, 19.574], [4.716, 5.791, 21.938], [5.064, 1.912, 17.837], [6.462, 3.308, 23.696], [2.974, 4.399, 20.059], [2.962, 9.925, 22.235], [6.449, 0.556, 18.458], [2.969, 6.114, 23.754], [6.476, 1.922, 19.936], [8.216, 0.535, 21.946], [4.149, 4.524, 14.673], [7.647, 9.368, 17.866], [2.993, 1.898, 19.432], [2.964, 0.868, 23.757], [1.093, 3.398, 14.331], [1.212, 0.536, 21.948], [4.711, 3.265, 21.742], [6.463, 9.926, 22.234], [8.263, 1.369, 18.112], [6.466, 6.115, 23.753], [3.294, 6.49, 16.516], [8.22, 3.259, 21.744], [8.216, 5.788, 21.942], [7.997, 8.365, 19.572], [4.719, 3.17, 19.587], [4.712, 2.014, 23.327], [4.717, 7.261, 23.332], [9.964, 6.113, 23.758], [9.965, 4.674, 22.23], [6.925, 3.643, 15.778], [1.216, 7.26, 23.337], [0.865, 6.813, 18.511], [6.467, 8.557, 23.706], [2.963, 9.675, 20.198], [4.715, 8.513, 21.75], [6.461, 0.868, 23.755], [10.081, 0.315, 18.058], [6.65, 8.218, 16.324], [8.154, 8.625, 15.324], [5.344, 1.535, 14.985], [6.113, 7.382, 19.029], [1.26, 1.664, 15.346], [2.61, 0.085, 15.745], [6.087, 2.296, 12.335], [3.96, 6.773, 14.682], [0.097, 8.004, 14.676], [2.762, 4.23, 13.101], [10.087, 10.386, 16.015], [10.128, 1.703, 19.771], [7.313, 2.996, 13.633], [4.694, 9.862, 18.02], [1.061, 5.787, 13.32], [4.212, 10.326, 14.401], [8.158, 4.148, 18.264], [9.986, 4.391, 13.466], [6.639, 5.515, 18.487], [1.256, 4.316, 18.027]]}, "structure_after_r2SCAN": {"cell_angstrom": [10.5, 10.5, 29.0], "elements": "O O O Si O O Si O O Si Si Si O O Si Si O Si O Si O Si Si Si O O Si O Si O O O Si Si O O Si O O Si O O Si O O O O O O O O O O Si O Si Si O O Si O O O O O O O O Si O O O O O O O Hf Hf Hf Hf Hf Hf O Hf O Hf O O O O Hf O Hf O O O Hf O O Hf O O O O O O Hf Hf O O O O Hf Hf O O O O O O O O O O Hf O O O O O Hf Hf Hf Hf O Hf O Hf O O O O O Hf Sc O O O In O O Sc O In O O Sc O O In O In Sc O", "tags": "10010000100000111011110111110010001010000100001011110011000110000111010121122221211111121222112222112211111121212121211121222121221122221212122111111111111111111111", "positions_angstrom": [[9.257, 9.74, 13.336], [1.394, 6.51, 7.497], [8.62, 4.161, 5.239], [9.776, 7.59, 11.01], [8.257, 10.079, 8.779], [5.277, 7.773, 5.711], [3.845, 8.242, 6.279], [9.301, 0.424, 6.678], [5.13, 7.825, 10.546], [4.896, 7.31, 8.99], [1.675, 0.043, 8.865], [8.517, 4.153, 8.367], [9.757, 8.275, 7.411], [2.667, 0.768, 7.828], [8.115, 10.117, 10.379], [5.924, 1.582, 10.892], [8.572, 3.841, 11.975], [6.628, 7.547, 6.565], [4.488, 5.797, 9.571], [9.686, 0.646, 12.681], [4.427, 1.732, 10.176], [7.48, 4.773, 15.532], [4.367, 3.67, 6.282], [2.206, 1.105, 11.762], [9.124, 0.648, 11.163], [9.101, 6.299, 11.787], [8.011, 5.162, 11.228], [2.21, 2.702, 11.528], [2.022, 5.938, 6.114], [6.277, 7.185, 8.132], [8.546, 8.616, 10.832], [3.202, 4.806, 6.148], [3.911, 0.792, 6.817], [8.727, 9.536, 7.329], [6.547, 2.538, 9.654], [3.847, 7.892, 7.883], [9.365, 8.912, 14.716], [3.892, 2.138, 5.859], [4.679, 3.568, 7.871], [0.535, 7.675, 8.217], [0.061, 2.708, 6.408], [9.122, 1.768, 13.719], [7.195, 4.681, 5.91], [7.486, 8.92, 6.497], [1.434, 8.998, 8.461], [0.747, 5.16, 5.397], [6.476, 5.888, 16.191], [3.81, 9.864, 6.036], [10.458, 7.12, 9.628], [6.62, 0.1, 10.794], [4.262, 4.51, 17.828], [0.816, 0.818, 12.735], [7.202, 4.192, 7.448], [10.064, 4.243, 6.059], [6.471, 5.613, 11.465], [1.131, 7.559, 13.303], [5.148, 2.332, 8.8], [7.341, 6.294, 5.848], [0.371, 0.977, 8.664], [4.992, 6.218, 11.089], [2.03, 0.186, 10.428], [2.702, 7.331, 5.525], [9.688, 4.899, 7.51], [8.979, 2.593, 8.484], [5.714, 4.137, 5.432], [0.487, 8.145, 11.933], [3.97, 5.878, 12.286], [8.287, 5.028, 9.668], [9.943, 1.676, 7.532], [2.621, 8.044, 13.627], [5.21, 1.019, 7.813], [3.408, 0.58, 12.667], [9.483, 0.66, 23.45], [2.734, 7.118, 18.98], [4.905, 8.139, 14.87], [0.734, 3.054, 21.434], [2.486, 4.471, 21.915], [0.734, 1.808, 23.022], [7.74, 7.053, 23.025], [2.373, 5.496, 17.804], [5.986, 4.472, 21.915], [7.843, 2.657, 19.348], [9.412, 9.181, 19.456], [9.52, 5.199, 17.94], [9.07, 4.948, 15.975], [2.555, 0.605, 17.263], [5.958, 4.231, 19.85], [7.745, 8.302, 21.442], [0.479, 1.576, 17.221], [0.735, 5.581, 21.635], [9.486, 9.717, 21.928], [0.737, 8.303, 21.442], [0.814, 2.801, 19.236], [9.537, 4.173, 19.747], [9.49, 8.349, 23.404], [2.485, 8.351, 23.398], [7.735, 1.806, 23.02], [2.483, 3.104, 23.39], [2.682, 2.342, 16.089], [4.593, 2.68, 15.594], [9.484, 3.102, 23.395], [4.234, 0.333, 21.631], [1.019, 9.698, 17.917], [8.11, 6.526, 18.541], [5.965, 9.596, 19.8], [7.767, 4.985, 13.945], [4.155, 8.468, 19.328], [0.926, 8.289, 19.26], [4.237, 5.585, 21.627], [4.678, 1.898, 17.559], [5.983, 3.102, 23.386], [2.481, 4.22, 19.773], [2.483, 9.719, 21.924], [5.962, 0.404, 18.096], [2.49, 5.908, 23.443], [5.997, 1.712, 19.628], [7.737, 0.329, 21.636], [3.991, 4.235, 14.388], [7.115, 9.155, 17.524], [2.529, 1.744, 19.061], [2.485, 0.663, 23.446], [0.842, 3.545, 14.064], [0.733, 0.331, 21.637], [4.232, 3.059, 21.432], [5.985, 9.72, 21.923], [7.796, 1.189, 17.82], [5.987, 5.909, 23.442], [2.777, 6.231, 16.098], [7.741, 3.054, 21.434], [7.738, 5.582, 21.631], [7.52, 8.219, 19.262], [4.246, 3.029, 19.284], [4.234, 1.809, 23.016], [4.238, 7.055, 23.021], [9.486, 5.907, 23.447], [9.487, 4.468, 21.92], [6.677, 3.332, 15.416], [0.737, 7.054, 23.026], [0.401, 6.664, 18.201], [5.988, 8.351, 23.395], [2.495, 9.479, 19.921], [4.236, 8.307, 21.439], [5.983, 0.662, 23.444], [9.651, 0.186, 17.78], [6.511, 7.944, 15.95], [8.048, 8.031, 14.893], [4.952, 0.828, 15.144], [5.668, 7.176, 18.923], [0.92, 1.739, 14.97], [2.018, -0.052, 15.437], [6.061, 2.194, 12.352], [3.789, 6.485, 14.432], [0.1, 7.86, 14.535], [2.573, 4.147, 12.868], [9.53, 9.947, 15.948], [9.66, 1.593, 19.468], [7.492, 2.888, 13.417], [4.166, 9.772, 17.758], [1.199, 5.919, 13.167], [3.697, 9.842, 14.248], [7.703, 3.997, 17.893], [9.873, 4.911, 13.631], [6.168, 5.37, 18.233], [0.806, 4.153, 17.722]]}, "run_times": ["melt and quench of 2 cells with the learned potential PET-MAD, 64 runs (164 atoms): 2,557 to 7,213 s each on 4 vCPUs (AMD EPYC, Intel Xeon).", "r²SCAN relaxation, 128 runs (164 atoms): 101 to 719 s each on 16 vCPUs (AMD EPYC, Intel Xeon).", "HSE06 single point, 4 runs (164 atoms): 594 to 761 s each on 16 vCPUs (AMD EPYC, Intel Xeon)."]}